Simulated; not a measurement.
{"formula": "PbInSeI", "space_group": "R3m", "property": "spin–orbit splittings at the band edges", "method": {"name": "r²SCAN with spin–orbit coupling", "program": "dft", "known_error": "In our tests on 11 semiconductors with no atom heavier than tellurium, r²SCAN's split-off energies were typically 5% under the measured ones (in Carrier and Wei, arXiv:cond-mat/0403409), while its gaps are usually too narrow, and its spin splittings have had only one test against measurement (Sakano et al., arXiv:1205.3005)."}, "notes": ["The bands, and so the gap, were made self-consistent with spin–orbit coupling, with no atom moved.", "Coordinates of k are in the reciprocal axes of the conventional cell.", "The remaining notes are on the crystal's structure and ground state.", "The ground state's two gaps alone don't show whether spin–orbit coupling has inverted the bands.", "Without spin–orbit coupling, the gap in r²SCAN+rVV10 of a compound of Pb, Bi or Po can be far wider than the real one, as it is in PbTe and Bi₂Te₃.", "With spin–orbit coupling a gap in r²SCAN+rVV10 is usually too narrow, unless the bands are inverted, so it needn't be nearer the real one than the gap without."], "caution": "Some of these results are doubtful; see the notes after them.", "structure": {"cell": {"a": 4.374, "c": 24.795}, "sites": [["Pb", "3a", 0, 0, 0], ["In", "3a", 0, 0, 0.1946], ["Se", "3a", 0, 0, 0.6011], ["I", "3a", 0, 0, 0.421]], "relaxed_in": "r²SCAN+rVV10", "starting_structure": "a calculated one from the Alexandria database"}, "values": {"r²SCAN_gap_without_the_coupling_eV": 0.58, "r²SCAN_gap_with_the_coupling_eV": 0.28, "valence_top_at": "Γ", "conduction_bottom_at": "near k = (0.47, 0, 0.89)", "valence_spin_splitting_meV": 0, "valence_spin_splitting_coefficient_α_eV_Å": 0.23, "conduction_spin_splitting_meV": 340, "conduction_spin_splitting_coefficient_α_eV_Å": 2.2}, "ground_state": {"method": "r²SCAN+rVV10", "program": "dft", "energy_above_hull_meV_per_atom": 66, "magnetic_order": "none"}, "notes_on_the_results": {"notes": ["In so narrow a gap the coupling may have inverted the bands, which this calculation doesn't check.", "Without the coupling, neither edge is a threefold level that lies clear of the other bands, so no split-off energy is given.", "Spins at the valence edge: the band's two branches lie within 1 meV of each other. Near Γ they part by 2αk, with a linear coefficient α of 0.23 eV Å across [0 0 1] and next to nothing along it. The spins circle round the point at right angles to k, in Rashba's pattern. Their component along any one axis makes up at most 50% of their squared length, with each direction of k weighted by its splitting squared. Rashba's pattern makes up 100% of the spins' squared length, with the same weights.", "Spins at the conduction edge: the band's two branches lie 344 meV apart. The edge lies 0.109 Å⁻¹ from the zone-boundary point k = (0.5, 0, 0.5), where time reversal makes them meet, and 163 meV lower than the band there. Near that point they part by 2αk, with a linear coefficient α of 2.20 eV Å roughly along [2 1 −1] and next to nothing across it. The spins keep mostly to one axis, along [0 1 0]. Their component along it makes up 99% of their squared length, with each direction of k weighted by its splitting squared. The points that are equivalent to it, or nearly, have other axes, and over them all the share is 50%. Rashba's pattern makes up 57% of the spins' squared length, with the same weights."]}, "run_times": {"this_property": ["r²SCAN single point, 2 runs (4 atoms): 4 s (81 k-points) and 7 s (338 k-points) on 4 vCPUs (AMD EPYC).", "r²SCAN single point with band energies, 3 runs (4 atoms, 196 k-points): from 8 s (bands at 8 k-points) to 23 s (bands at 99 k-points) on 4 vCPUs, summing to 45 s.", "r²SCAN+SOC single point with band energies (4 atoms, 108 k-points, with a search for the band edges over many further k-points): 16 s on 16 vCPUs (Intel Xeon).", "Together these used 8.0 vCPU-minutes."]}}